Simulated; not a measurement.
{"material": "amorphous Sc₀.₇Mg₀.₃O₀.₈₂N₀.₃₅ on GaN", "family": "amorphous insulators on GaN and silicon carbide", "design": {"channel": "GaN", "host": "Sc", "guest": "Mg", "share": 0.3, "nitrogen": 0.3}, "what": "one cell of amorphous Sc₀.₇Mg₀.₃O₀.₈₂N₀.₃₅", "formula": "Mg16Sc37N19O43", "method": "Quenched from the melt with the learned potential PET-MAD, which also gave the vibrations, and relaxed with its cell in r²SCAN (our DFT code). The gap with vibrations is from one snapshot, so its difference from the gap at rest is noisy. A gap is at Γ. It passes over one filled level for every 20 anions, and up to as many empty ones that are spread over fewer than ten atoms. Our DFT code is version 0.2.0, and VASP is version 6.6.1, in our patched build r10. PET-MAD gives forces in two ways, as the gradient of its energy and by a quicker direct prediction, which needn't agree with it. This cell was quenched with the gradient, and the glasses in the method's own check against measurements with the direct forces. The optical permittivity is from r²SCAN in VASP.", "check_against_measurements": {"summary": "Barriers for holes were compared with 18 photoemission values from three groups, mostly of simple oxides on GaN. A change of insulator within one group's values was 0.63 eV off, against 1.03 eV for predicting no change, but among the metal oxides alone it was hardly better than predicting no change. Barriers for electrons failed the same check (1.6 eV off, no better than no change), and oxynitrides, the interface's own dipole and the other properties are unchecked.", "properties": {"barrier for holes": {"bar": "missed, with an error in a change of 0.63 eV, where 0.5 was allowed and predicting no change gives 1.03", "least_change_taken_as_resolved": "0.65 eV"}}, "failed": {"barrier for electrons": "an error in a change of 1.63 eV, against a bar of 0.50 and 1.60 for predicting no change"}}, "known_limit": "Against 12 measured cases on GaN and SiC, ten of this method's conduction edges were within about 0.8 eV, as often high as low. MgO's was about 3 eV too low, and that of an oxide of Al and Ti 1.5 eV too high. So a change in the barrier for electrons between insulators was no better than predicting none.", "caveats": ["By our own rule, a cell is partly crystallised if its cations' strongest Bragg peak is over half a perfect crystal's. Glassy ones have 0.15 to 0.4 of it, and some lie between.", "The hybrid's gaps of these glasses can miss those of real films by about 2 eV either way. Silica's is 9.9 eV against a measured 8.9 (Afanas'ev and Stesmans, 2000), and MgO's barriers on GaN are 2.3 eV for holes and 0.1 for electrons, against a measured 1.2 and 2.8 (Supardan and colleagues, 2019)."], "quench_ps": 13.8, "partly_crystallised": false, "density_g_cm3": 3.327, "optical_permittivity_zz": 4.557, "gap_ev": {"r2scan": 3.093, "hse06": 3.853, "dielectric_dependent_pbe0": 4.351, "dielectric_dependent_pbe0_with_vibrations": 4.169}, "cations": {"Mg": {"anions_around": 4.562, "median_bond_angstrom": 2.046}, "Sc": {"anions_around": 5.162, "median_bond_angstrom": 2.132}}, "largest_force_left_ev_angstrom": 0.037, "structure_from_learned_potential": {"lattice_angstrom": [[11.47, 0.0, 0.0], [0.0, 11.47, 0.0], [0.0, 0.0, 11.47]], "sites_fractional": [["Sc", 0.4179, 0.8462, 0.2313], ["Mg", 0.6169, 0.9722, 0.1131], ["Mg", 0.6103, 0.676, 0.0291], ["Mg", 0.086, 0.1358, 0.1399], ["Sc", 0.4771, 0.0957, 0.8256], ["O", 0.9504, 0.5804, 0.9893], ["O", 0.8677, 0.6654, 0.6951], ["N", 0.3711, 0.1682, 0.6983], ["Sc", 0.9525, 0.4024, 0.0235], ["Sc", 0.6068, 0.9104, 0.4602], ["O", 0.1078, 0.6178, 0.7392], ["N", 0.0637, 0.3199, 0.1335], ["Mg", 0.1885, 0.9455, 0.926], ["O", 0.6958, 0.4537, 0.828], ["O", 0.0878, 0.5714, 0.4416], ["O", 0.7041, 0.5044, 0.5477], ["O", 0.2875, 0.8264, 0.1057], ["O", 0.62, 0.7286, 0.4258], ["O", 0.3981, 0.3291, 0.9812], ["Mg", 0.2211, 0.6585, 0.3835], ["O", 0.5851, 0.2454, 0.8543], ["Sc", 0.8491, 0.4744, 0.4564], ["Mg", 0.4532, 0.6906, 0.4642], ["Mg", 0.1162, 0.4167, 0.4946], ["Sc", 0.0643, 0.1888, 0.8545], ["Sc", 0.7943, 0.1619, 0.0923], ["Sc", 0.823, 0.5687, 0.8379], ["N", 0.1473, 0.973, 0.3165], ["Sc", 0.4717, 0.1754, 0.5477], ["Mg", 0.9387, 0.8072, 0.7708], ["O", 0.2581, 0.1805, 0.1493], ["Sc", 0.3936, 0.8285, 0.9635], ["Sc", 0.5821, 0.3218, 0.0127], ["O", 0.5965, 0.987, 0.7683], ["O", 0.2447, 0.7904, 0.8557], ["N", 0.1029, 0.2613, 0.403], ["N", 0.7467, 0.7155, 0.9155], ["Sc", 0.4127, 0.5175, 0.9515], ["N", 0.7671, 0.3505, 0.053], ["Sc", 0.4076, 0.113, 0.0921], ["O", 0.3397, 0.1811, 0.4418], ["Sc", 0.6124, 0.357, 0.7154], ["N", 0.2318, 0.385, 0.6308], ["Sc", 0.9639, 0.3102, 0.2829], ["Sc", 0.1233, 0.6585, 0.9133], ["N", 0.3771, 0.0099, 0.9476], ["O", 0.3806, 0.6696, 0.2781], ["O", 0.4397, 0.5175, 0.4343], ["N", 0.9077, 0.1734, 0.9501], ["Sc", 0.2586, 0.2579, 0.307], ["Sc", 0.904, 0.2595, 0.5956], ["O", 0.5918, 0.1605, 0.0814], ["O", 0.3153, 0.4042, 0.23], ["O", 0.8265, 0.293, 0.4331], ["O", 0.5389, 0.509, 0.0795], ["O", 0.9208, 0.7946, 0.2111], ["Sc", 0.4529, 0.5019, 0.2574], ["Sc", 0.8672, 0.7321, 0.0417], ["O", 0.9996, 0.7996, 0.9324], ["Sc", 0.0852, 0.4162, 0.737], ["O", 0.6091, 0.4217, 0.2899], ["O", 0.4711, 0.008, 0.2115], ["O", 0.4453, 0.4605, 0.7729], ["N", 0.7882, 0.9797, 0.0629], ["N", 0.7572, 0.2306, 0.6922], ["Sc", 0.7985, 0.2882, 0.8589], ["Sc", 0.2266, 0.3641, 0.0559], ["O", 0.3832, 0.648, 0.6215], ["Mg", 0.5865, 0.4328, 0.4532], ["Sc", 0.0151, 0.6772, 0.5726], ["Sc", 0.2132, 0.2048, 0.5872], ["N", 0.872, 0.6907, 0.4441], ["O", 0.8364, 0.9471, 0.7852], ["O", 0.7251, 0.8781, 0.5929], ["Sc", 0.9244, 0.9885, 0.9444], ["O", 0.9965, 0.8497, 0.6164], ["O", 0.1997, 0.7662, 0.5208], ["Mg", 0.8668, 0.9577, 0.2168], ["Sc", 0.3266, 0.3221, 0.7928], ["Sc", 0.7273, 0.679, 0.5715], ["Sc", 0.7318, 0.478, 0.1818], ["O", 0.8936, 0.0675, 0.5254], ["N", 0.8872, 0.4781, 0.2765], ["O", 0.9283, 0.4061, 0.8405], ["Sc", 0.0469, 0.0875, 0.4042], ["O", 0.0765, 0.0155, 0.8245], ["N", 0.2474, 0.5517, 0.0031], ["N", 0.1343, 0.6935, 0.2383], ["O", 0.4758, 0.6786, 0.9075], ["O", 0.0766, 0.9873, 0.0592], ["O", 0.4235, 0.8703, 0.4221], ["N", 0.1702, 0.3332, 0.8804], ["Mg", 0.8704, 0.8833, 0.501], ["Mg", 0.3789, 0.4739, 0.5904], ["Mg", 0.4906, 0.6266, 0.7473], ["Sc", 0.1154, 0.8593, 0.1854], ["N", 0.7467, 0.932, 0.3494], ["O", 0.9649, 0.4321, 0.5843], ["O", 0.7308, 0.6564, 0.1597], ["O", 0.6242, 0.0841, 0.5101], ["N", 0.9048, 0.1313, 0.2586], ["N", 0.0505, 0.2159, 0.6824], ["O", 0.5303, 0.8176, 0.0948], ["Mg", 0.0309, 0.0182, 0.6615], ["Mg", 0.246, 0.7221, 0.6867], ["O", 0.6162, 0.7108, 0.6951], ["Sc", 0.2461, 0.922, 0.4564], ["Mg", 0.2647, 0.6513, 0.144], ["Sc", 0.6875, 0.8319, 0.7917], ["Sc", 0.7765, 0.1198, 0.3968], ["Sc", 0.9869, 0.633, 0.2974], ["Sc", 0.7325, 0.052, 0.6726], ["Sc", 0.7563, 0.7499, 0.3101], ["O", 0.5159, 0.3379, 0.5691], ["O", 0.1534, 0.0385, 0.5448]]}, "structure_after_r2scan": {"lattice_angstrom": [[11.269, 0.077, -0.108], [0.077, 11.379, -0.02], [-0.108, -0.02, 11.704]], "sites_fractional": [["Sc", 0.4055, 0.8331, 0.2259], ["Mg", 0.6331, 0.9573, 0.1491], ["Mg", 0.6058, 0.675, 0.0423], ["Mg", 0.0961, 0.1263, 0.1502], ["Sc", 0.4804, 0.1007, 0.8323], ["O", 0.96, 0.5665, 0.9766], ["O", 0.8792, 0.6705, 0.6956], ["N", 0.3841, 0.1856, 0.7006], ["Sc", 0.9631, 0.3817, 0.9993], ["Sc", 0.594, 0.9247, 0.4228], ["O", 0.114, 0.6031, 0.739], ["N", 0.0651, 0.3136, 0.1303], ["Mg", 0.1567, 0.9082, 0.9321], ["O", 0.6659, 0.4836, 0.7951], ["O", 0.0918, 0.5645, 0.4497], ["O", 0.7036, 0.5375, 0.5394], ["O", 0.273, 0.8271, 0.0937], ["O", 0.6175, 0.7388, 0.4219], ["O", 0.3927, 0.3301, 0.9767], ["Mg", 0.2461, 0.6276, 0.4178], ["O", 0.5972, 0.2449, 0.8723], ["Sc", 0.8395, 0.4761, 0.4538], ["Mg", 0.4623, 0.707, 0.4952], ["Mg", 0.1062, 0.4081, 0.4996], ["Sc", 0.0642, 0.1714, 0.8467], ["Sc", 0.7938, 0.1635, 0.0928], ["Sc", 0.8156, 0.5701, 0.8254], ["N", 0.1239, 0.9833, 0.3012], ["Sc", 0.4839, 0.1935, 0.5471], ["Mg", 0.9449, 0.8183, 0.7678], ["O", 0.2702, 0.1767, 0.1582], ["Sc", 0.393, 0.8308, 0.9633], ["Sc", 0.5802, 0.3195, 0.0263], ["O", 0.585, 0.9873, 0.7592], ["O", 0.2461, 0.7785, 0.8568], ["N", 0.1048, 0.2674, 0.3948], ["N", 0.7473, 0.7041, 0.9274], ["Sc", 0.4108, 0.5194, 0.9551], ["N", 0.77, 0.3499, 0.0492], ["Sc", 0.4198, 0.0974, 0.1079], ["O", 0.3483, 0.2032, 0.4467], ["Sc", 0.589, 0.3499, 0.7266], ["N", 0.2233, 0.3824, 0.6353], ["Sc", 0.9672, 0.3182, 0.2733], ["Sc", 0.1222, 0.6415, 0.9087], ["N", 0.3908, 0.013, 0.9542], ["O", 0.4207, 0.6609, 0.2086], ["O", 0.4102, 0.5484, 0.4291], ["N", 0.9079, 0.1728, 0.94], ["Sc", 0.2635, 0.2647, 0.308], ["Sc", 0.8893, 0.2525, 0.5945], ["O", 0.5929, 0.1663, 0.1098], ["O", 0.3149, 0.4094, 0.2269], ["O", 0.8172, 0.2964, 0.4327], ["O", 0.5468, 0.4948, 0.08], ["O", 0.9397, 0.7868, 0.2033], ["Sc", 0.4611, 0.5025, 0.2466], ["Sc", 0.8775, 0.7127, 0.0418], ["O", 0.0068, 0.7929, 0.9337], ["Sc", 0.0681, 0.4123, 0.7336], ["O", 0.6223, 0.4475, 0.3058], ["O", 0.4816, 0.9926, 0.2369], ["O", 0.4305, 0.4567, 0.7835], ["N", 0.785, 0.9811, 0.0593], ["N", 0.7378, 0.2217, 0.6865], ["Sc", 0.7862, 0.2743, 0.8539], ["Sc", 0.2285, 0.3595, 0.0601], ["O", 0.4084, 0.6438, 0.6417], ["Mg", 0.5733, 0.4712, 0.4604], ["Sc", 0.0252, 0.68, 0.5784], ["Sc", 0.2235, 0.2034, 0.5858], ["N", 0.8844, 0.7062, 0.4425], ["O", 0.8173, 0.9348, 0.7904], ["O", 0.7213, 0.8935, 0.5579], ["Sc", 0.9126, 0.9866, 0.9434], ["O", 0.9952, 0.8572, 0.6122], ["O", 0.202, 0.7482, 0.5439], ["Mg", 0.8791, 0.9582, 0.209], ["Sc", 0.3115, 0.3259, 0.8004], ["Sc", 0.736, 0.7074, 0.5777], ["Sc", 0.7402, 0.4797, 0.1821], ["O", 0.8927, 0.0718, 0.5067], ["N", 0.8957, 0.4911, 0.2818], ["O", 0.9039, 0.4024, 0.822], ["Sc", 0.0464, 0.0978, 0.4053], ["O", 0.066, 0.9943, 0.8171], ["N", 0.2437, 0.5477, 0.0111], ["N", 0.1764, 0.7244, 0.2884], ["O", 0.4828, 0.6765, 0.911], ["O", 0.0655, 0.9878, 0.0571], ["O", 0.3998, 0.8518, 0.4125], ["N", 0.1458, 0.333, 0.8858], ["Mg", 0.8769, 0.8922, 0.4882], ["Mg", 0.3729, 0.4767, 0.6046], ["Mg", 0.5322, 0.6112, 0.7606], ["Sc", 0.1129, 0.8577, 0.1834], ["N", 0.7368, 0.9313, 0.3164], ["O", 0.9545, 0.4247, 0.5822], ["O", 0.7345, 0.6564, 0.1609], ["O", 0.6174, 0.0922, 0.4856], ["N", 0.8964, 0.1407, 0.2517], ["N", 0.0496, 0.2032, 0.6762], ["O", 0.531, 0.8282, 0.0872], ["Mg", 0.051, 0.0147, 0.6515], ["Mg", 0.2618, 0.7094, 0.7012], ["O", 0.6323, 0.7343, 0.7088], ["Sc", 0.2205, 0.8866, 0.4352], ["Mg", 0.2578, 0.6463, 0.1521], ["Sc", 0.6735, 0.8383, 0.8357], ["Sc", 0.7713, 0.1309, 0.3839], ["Sc", 0.0033, 0.6428, 0.3151], ["Sc", 0.7193, 0.035, 0.6641], ["Sc", 0.7556, 0.7462, 0.3109], ["O", 0.5128, 0.3647, 0.5692], ["O", 0.1663, 0.0319, 0.5293]]}, "run_times": ["r²SCAN and HSE06 on the channel's crystal in our DFT code (4 atoms): 11 s on 16 vCPUs (Intel Xeon).", "melt and quench of the insulator on the channel with PET-MAD, 10 runs (300 atoms): 1,088 to 1,897 s each on 16 vCPUs (AMD EPYC, Intel Xeon).", "r²SCAN relaxation of the stack in our DFT code, 10 runs (390 atoms): 374 to 1,175 s each on 16 vCPUs (AMD EPYC, Intel Xeon).", "melt, quench and vibrations of the glass with PET-MAD, on its energy's gradient, 6 runs (115 atoms): 2,660 to 3,699 s each on 4 vCPUs (AMD EPYC, Intel Xeon).", "r²SCAN relaxation of the glass in our DFT code, 6 runs (115 atoms): 99 to 549 s each on 16 vCPUs (AMD EPYC, Intel Xeon).", "levels of the glass in our DFT code, once with HSE06 and twice with dielectric-dependent PBE0, 6 runs (115 atoms): 257 to 575 s each on 16 vCPUs (AMD EPYC, Intel Xeon)."]}